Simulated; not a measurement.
{"formula": "La6SbAs3P2", "space_group": "C2/m", "property": "plasma frequency and Fermi velocity", "method": {"name": "r²SCAN+rVV10", "program": "The DFT code and BoltzTraP2 26.3.1", "known_error": "In our tests on 28 metals, its plasma frequencies missed the measured ones by 13% in the median and were mostly too high, most of all in the magnets Fe and FeSn, at 1.7 and 2.6 times the measured."}, "notes": ["BoltzTraP2 interpolated the bands from 457 irreducible k-points. The sums over the Fermi surface are at 300 K, without spin–orbit coupling. The plasma frequency is Drude's, unscreened. All electrons are taken to have one mean free path λ, which isn't calculated. Correlations that make electrons heavier are left out."], "caution": "Some of these results are doubtful; see the notes after them.", "structure": {"cell": {"a": 19.084, "b": 4.376, "c": 8.775, "beta": 103.19}, "sites": [["La", "4i", 0.1687, 0, 0.5803], ["La", "4i", 0.1714, 0, 0.0903], ["La", "4i", 0.4979, 0, 0.7378], ["Sb", "2a", 0, 0, 0], ["As", "2c", 0, 0, 0.5], ["As", "4i", 0.3344, 0, 0.1684], ["P", "4i", 0.332, 0, 0.6643]], "relaxed_in": "r²SCAN+rVV10", "starting_structure": "a calculated one from the Alexandria database"}, "values": {"plasma_frequency_eV": 0.62, "rms_fermi_velocity_1e5_m_per_s": 3.36, "resistivity_times_mean_free_path_1e-16_ohm_m2": 459, "lowest_plasma_frequency_eV": 0.53, "highest_plasma_frequency_eV": 0.69, "resistivity_times_mean_free_path_along_best_axis_1e-16_ohm_m2": 373, "resistivity_times_mean_free_path_along_worst_axis_1e-16_ohm_m2": 628}, "ground_state": {"method": "r²SCAN+rVV10", "program": "dft", "energy_above_hull_meV_per_atom": 25, "magnetic_order": "none"}, "notes_on_the_results": {"notes": ["The plasma frequency is 0.69 eV along b, 0.62 at 2° from c and 0.53 at 2° from the normal to the bc plane, with a root mean square of 0.62. On their own k-mesh, these sums have 0.038 states per eV and atom at the Fermi level.", "The resistivity times λ is 373 × 10⁻¹⁶ Ω m² along b, 443 along c and 628 normal to the bc plane, with a harmonic mean of 459.", "In this method it has few carriers, whose number rests on a slight overlap of the bands, so these figures are only rough.", "The remaining notes are on the crystal's structure and ground state.", "The ground state's bands, in r²SCAN+rVV10, touch or overlap only slightly, and that functional can close a real gap."]}, "run_times": {"this_property": ["r²SCAN+rVV10 single point with band energies, 5 runs (12 atoms, 144 k-points): from 18 s (bands at 69 k-points) to 46 s (bands at 457 k-points) on 16 vCPUs (AMD EPYC), summing to 3.0 min.", "BoltzTraP2, band interpolation and Boltzmann transport, 3 runs (12 atoms, 7 bands): from 3 s (69 irreducible k-points) to 4 s (176 irreducible k-points) on 4 vCPUs (AMD EPYC), summing to 10 s.", "Together these used 49 vCPU-minutes."]}}